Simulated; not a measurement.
{"formula": "U3Rh3Sb4", "space_group": "I-43d", "property": "electric field gradients and quadrupole couplings", "method": {"name": "r²SCAN", "program": "dft", "known_error": "In our tests on 74 crystals, none a known magnet or with a U, 83 quadrupole couplings lay typically 10% from the measured ones, but small ones can be far off, and in four salts with nearly degenerate d orbitals Fe's Mössbauer splittings were mostly 1.6 to 3 times too large."}, "notes": ["The gradients are for atoms at rest. Vzz is the tensor's principal value of largest size. A coupling is the size of eQVzz/h, for the isotope's tabulated quadrupole moment Q (Stone, IAEA, INDC(NDS)-0833, 2021).", "Spin–orbit coupling is left out, which can move the gradients at and beside U and Sb. In our tests it moved some heavy elements' by next to nothing, and Bi's in Bi₂Se₃ by over half.", "The remaining notes are on the crystal's structure and ground state.", "A partly filled 5f shell has several states in r²SCAN, and a calculation can end in one that is up to 0.1 eV per atom above the lowest, with another gap and another ranking of the magnetic orders. In our tests, r²SCAN's volumes for metals with moments on uranium ran from 4% too small to 7% too large.", "DFT can miss strong correlation in the 5f bands of uranium, so the real states at the Fermi level may be quite different.", "r²SCAN can give a metal moments that are too large, or that the real one lacks, and can choose the wrong order."], "caution": "Some of these results are doubtful; see the notes after them.", "structure": {"cell": {"a": 9.674}, "sites": [["U", "12a", 0.375, 0, 0.25], ["Rh", "12b", 0.875, 0, 0.25], ["Sb", "16c", 0.0817, 0.0817, 0.0817]], "relaxed_in": "r²SCAN", "starting_structure": "a calculated one from the Materials Project"}, "values": {"sites": {"U": {"Vzz_1e21_V_per_m2": null}, "Rh": {"Vzz_1e21_V_per_m2": 1.77, "asymmetry": 0.95}, "Sb": {"Vzz_1e21_V_per_m2": -3.74, "asymmetry": 0.16, "isotope": "121Sb", "quadrupole_coupling_size_MHz": 49.1, "highest_NQR_line_MHz": 14.6}}}, "ground_state": {"method": "r²SCAN", "program": "dft", "energy_above_hull_meV_per_atom": 0, "magnetic_order": "antiferromagnetic", "kind_of_order_is_decided_in_this_method": false}, "notes_on_the_results": {"notes": ["In 10²¹ V/m², Vzz comes out as +13.2 (asymmetry 0.15) at U. That isn't given as a value, since the f shell may be partly filled, and this calculation can't be relied on for which of its orbitals are filled.", "By Löwdin's projections, Sb's p orbital along the axis of Vzz holds 1.16 electrons, and the two across it 1.10 each on average. These counts move charge from anions to cations, so they compare only between sites with like neighbours, and to about 0.03 electron. In our tests an imbalance of under 0.2 electron followed the gradient poorly.", "At Rh, a coarser mesh of k-points may change the gradient by up to a quarter, or by 0.04 × 10²¹ V/m² where it is small.", "The gradients are those of the magnetic state, whose order, uneven filling of the orbitals or slight distortion can give a site a gradient or an asymmetry that the structure's symmetry forbids. Where it makes a site's atoms differ, the largest is given. Vzz runs from −3.74 to −2.98 at Sb. An NQR line leaves out the hyperfine field of that order, which would split it.", "Where the asymmetry is near 1, Vzz's sign and axis say little.", "The remaining notes are on the crystal's structure and ground state.", "The ground state's moments on uranium are the spins alone, without the orbital moments that spin–orbit coupling brings. The real moments on uranium, and their order, may be quite different, and in many such metals they vanish.", "The magnetic order is undecided, since the lowest states are too close to rank with confidence.", "In its magnetic order, a distortion strains the crystal by up to 0.3% and shifts atoms by up to 0.02 Å, which is averaged out in the structure that is given."]}, "run_times": {"this_property": ["r²SCAN single point with electric field gradients, with its SCF unconverged, 2 runs (20 atoms, spin-polarised): 11 min (6×6×6 k-mesh) and 23 min (8×8×8 k-mesh) on 16 vCPUs (AMD EPYC).", "r²SCAN single point with electric field gradients, 2 runs (20 atoms, spin-polarised): 13 min (6×6×6 k-mesh) and 38 min (8×8×8 k-mesh) on 32 vCPUs.", "r²SCAN single point, with its SCF unconverged (20 atoms, 6×6×6 k-mesh, spin-polarised): 12 min on 16 vCPUs (AMD EPYC).", "r²SCAN single point (20 atoms, 6×6×6 k-mesh, spin-polarised): 14 min on 32 vCPUs (AMD EPYC).", "Together these used 47 vCPU-hours."]}}